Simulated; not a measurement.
{"formula": "Ba5Au4Zn", "space_group": "P4/mmm", "property": "Bader charges", "method": {"name": "r²SCAN, with Bader's analysis of the density", "program": "our DFT code", "known_error": "In our tests on over 100 crystals, our DFT code's and VASP's mean charges of an element differed by 0.01 e in the median, and by about 0.3 e at most, in perchlorates, where our DFT code's match a calculation with all the electrons."}, "notes": ["Sites are numbered by element in the order of the structure's list, and are given only where an element's atoms differ by 0.05 e or more.", "A Bader charge is not an oxidation state: in a salt it's usually smaller, and in an alloy it also counts how the atoms share the space.", "Our own script averages the atoms' charges, and gives any maximum of the density on a bond between two like atoms of a non-metal or metalloid to those atoms.", "Electrons between the atoms, as in an electride, count as an atom's unless the density has a maximum there.", "The values leave out spin–orbit coupling."], "values": {"mean_charges_e": {"Ba": 1.2, "Au": -1.25, "Zn": -1.01}, "charges_of_unlike_sites_e": {"Ba1": 1.24, "Ba2": 1.23, "Ba3": 1.14}, "mean_basin_volumes_Å3": {"Ba": 28.1, "Au": 36.4, "Zn": 35.0}}, "structure": {"cell": {"a": 4.002, "c": 20.051}, "sites": [["Ba", "1a", 0, 0, 0], ["Ba", "2g", 0, 0, 0.1986], ["Ba", "2g", 0, 0, 0.3962], ["Au", "2h", 0.5, 0.5, 0.0993], ["Au", "2h", 0.5, 0.5, 0.2978], ["Zn", "1d", 0.5, 0.5, 0.5]], "relaxed_in": "r²SCAN", "starting_structure": "a calculated one from the Alexandria database"}, "ground_state": {"method": "r²SCAN", "program": "our DFT code", "energy_above_hull_meV_per_atom": 36, "magnetic_order": "none"}, "run_times": {"this_property": ["Our DFT code, r²SCAN single point with Bader charges (10 atoms, 288 k-points): 39 s on 4 vCPUs (AMD EPYC)."]}}